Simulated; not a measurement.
{"material": "Ru on AlN(10-10)", "family": "contacts to nitride semiconductors", "design": {"semiconductor": "AlN", "face": "(10-10)", "contact": "Ru"}, "name": "Ru on AlN(10-10)", "semiconductor": "AlN", "semiconductor_face": "(10-10)", "contact": "Ru", "contact_structure": "hcp", "contact_space_group": "P6_3/mmc", "spin": "none, so any magnetic order is left out", "terminating_element": null, "segregated_element": null, "method": "Periodic cells of alternating semiconductor and contact, each with two interfaces and its own orientation of the contact, which takes the strain. The learned potential PET-MAD chose each cell's endings and arrangement. Our DFT code then relaxed all but the semiconductor's middle in r²SCAN (PAW, 480 eV). A barrier joins r²SCAN's Fermi level to the bulk's HSE06 band edges through the electrostatic potential in that middle, with spin–orbit coupling in the valence edge. It and the interface energy are means of the cell's two interfaces. The interface energy is against the bulk semiconductor and the strained contact, whose strain energy is the learned potential's, at the chemical potentials given, which are in the middle of any range that is left free, and against the pure element for any added atoms. That with no reservoir has each cell at the potentials that favour it least, of those that the two crystals allow. A relaxation has settled once its forces are under 0.12 eV/Å and the next step promises under 0.03 eV, or once they are under 0.35 eV/Å and two steps have gained under 0.03 eV.", "check_against_measurements": {"summary": "This method failed its comparison with measurements on such contacts. Against published electron barriers of 13 contacts on GaN and AlN, it was 1.16 eV off (root mean square), though studies of n-type and p-type layers differ by more than that among themselves. Within one study, the difference between two contacts was 1.00 eV off, which is worse than the 0.42 eV of predicting none. AlGaN₂, BN, most compounds and interface energies are unchecked. That comparison came before the search was made to favour stoichiometric faces, and a rerun of most of its cases was still worse than predicting none. The calculated gaps of GaN and AlN are 3.15 and 5.61 eV, against a measured 3.43 (Liu et al., MRS Proceedings) and 6.02 (Physical Review B 82, 075208, 2010). So these values are this method's, and aren't known to be a real contact's.", "properties": {}}, "notes": ["with one cell, the barrier is that of the arrangement found, and another search could give a different one", "every interface is clean and at 0 K; the search lets the outer 3 to 4 Å of each crystal mix, which for a reactive metal can take up most or all of the contact, as that may be only 11 Å thick", "the search is short and can miss the lowest arrangement, and the barriers have no image lowering or band bending", "the k-mesh is shifted to leave out the zone's centre, so states at a band's very edge aren't sampled; a negative barrier means that the Fermi level lies in the band, and its size is rough", "VASP supplied the band edges' small steps from the k-mesh to the true extrema, and the spin–orbit shift", "in choosing the cells, any more or less N than a stoichiometric face has was priced at whichever end of the semiconductor's range of chemical potentials favours it least"], "electron_barrier_eV": 3.04, "hole_barrier_eV": 2.57, "hse06_band_gap_eV": 5.61, "interface_energy_J_per_m2": 3.31, "interface_energy_with_no_reservoir_J_per_m2": 3.31, "values_are": "means over the cells", "cells_without_a_result": 0, "barrier_standard_error_eV": 0.27, "barrier_standard_error_is": "from the 0.27 eV by which such a contact's cells usually scatter", "chemical_potentials_against_the_elements_eV": {"Al": -1.63, "N": -1.63, "Ru": 0.0}, "cells": [{"contact_face": "(10-10)", "contact_strains_percent": [4.8, -4.0], "area_angstrom2": 46.3, "formula": "Al54N54Ru48", "electron_barrier_eV": 3.04, "hole_barrier_eV": 2.57, "interface_energy_J_per_m2": 3.31, "k_mesh": [6, 4, 1], "largest_force_eV_per_angstrom": 0.093, "relaxation_settled": true, "thickest_mixed_layer_angstrom": 0.0, "contact_atoms": 48, "contact_atoms_over_3.6_angstrom_from_the_semiconductors": 32, "structure_from_the_learned_potential": {"lattice_angstrom": [[0.0, 4.974, 0.0], [-9.318, 0.0, 0.0], [-4.261, 1.873, 38.701]], "species": ["Ru", "Ru", "Ru", "Ru", "Ru", "Ru", "Ru", "Ru", "Ru", "Ru", "Ru", "Ru", "Ru", "Ru", "Ru", "Ru", "N", "Al", "Al", "N", "N", "Al", "Al", "N", "N", "Al", "Al", "N", "N", "Al", "Al", "N", "Al", "N", "N", "N", "Al", "Al", "N", "Al", "Al", "N", "Al", "N", "Al", "N", "Al", "N", "Al", "N", "Al", "N", "Al", "N", "Al", "N", "Al", "N", "Al", "N", "Al", "N", "Al", "N", "Al", "N", "Al", "N", "Al", "N", "Al", "N", "Al", "N", "Al", "N", "Al", "N", "Al", "N", "Al", "N", "Al", "N", "Al", "N", "Al", "N", "Al", "N", "Al", "N", "Al", "N", "Al", "N", "Al", "N", "Al", "N", "Al", "N", "Al", "Al", "N", "N", "N", "Al", "N", "Al", "Al", "N", "N", "Al", "Al", "N", "N", "Al", "Al", "N", "N", "Al", "Al", "N", "Ru", "Ru", "Ru", "Ru", "Ru", "Ru", "Ru", "Ru", "Ru", "Ru", "Ru", "Ru", "Ru", "Ru", "Ru", "Ru", "Ru", "Ru", "Ru", "Ru", "Ru", "Ru", "Ru", "Ru", "Ru", "Ru", "Ru", "Ru", "Ru", "Ru", "Ru", "Ru"], "cartesian_positions_angstrom": [[-4.309, 4.776, -16.219], [-1.978, 1.041, -16.219], [-6.621, 3.534, -16.224], [-8.97, 2.284, -16.218], [-8.968, 4.76, -15.46], [-6.619, 1.057, -15.448], [-1.987, 3.524, -15.402], [-4.302, 2.302, -15.365], [-7.791, 2.924, -13.96], [-0.815, 1.573, -13.93], [-5.449, 4.274, -13.921], [-3.145, 0.387, -13.875], [-7.81, 0.477, -13.26], [-0.684, 4.004, -13.176], [-5.606, 1.834, -13.091], [-3.025, 2.753, -13.079], [-6.15, 3.011, -11.274], [-3.088, 0.058, -11.251], [-6.156, 4.906, -11.238], [-0.056, 3.179, -11.193], [-3.12, 3.143, -11.108], [-0.038, 0.066, -11.042], [-7.762, 2.516, -10.433], [-7.727, 0.613, -10.347], [-4.643, 0.574, -10.306], [-4.66, 2.462, -10.299], [-1.558, 2.538, -10.298], [-1.595, 0.664, -10.255], [-7.762, 3.081, -8.59], [-7.752, 4.978, -8.517], [-4.653, 4.966, -8.5], [-4.663, 3.073, -8.514], [-1.571, 4.994, -8.474], [-1.557, 3.103, -8.499], [-9.306, 0.604, -7.633], [-6.213, 0.594, -7.628], [-9.307, 2.507, -7.637], [-6.223, 2.494, -7.635], [-3.118, 0.603, -7.601], [-3.11, 2.499, -7.606], [-6.212, 0.011, -5.824], [-6.216, 3.085, -5.841], [-3.108, 0.011, -5.811], [-3.107, 3.089, -5.822], [0.003, 0.014, -5.826], [0.005, 3.088, -5.84], [-7.765, 2.501, -4.931], [-7.765, 0.602, -4.931], [-4.659, 2.501, -4.931], [-4.659, 0.602, -4.931], [-1.553, 2.501, -4.931], [-1.553, 0.602, -4.931], [-4.659, 0.014, -3.138], [-4.659, 3.089, -3.138], [-1.553, 0.014, -3.138], [-1.553, 3.089, -3.138], [-7.765, 0.014, -3.138], [-7.765, 3.089, -3.138], [-6.212, 2.501, -2.242], [-6.212, 0.602, -2.242], [-3.106, 2.501, -2.242], [-3.106, 0.602, -2.242], [0.0, 2.501, -2.242], [0.0, 0.602, -2.242], [-3.106, 0.014, -0.448], [-3.106, 3.089, -0.448], [0.0, 0.014, -0.448], [0.0, 3.089, -0.448], [-6.212, 0.014, -0.448], [-6.212, 3.089, -0.448], [-4.659, 2.501, 0.448], [-4.659, 0.602, 0.448], [-1.553, 2.501, 0.448], [-1.553, 0.602, 0.448], [-7.765, 2.501, 0.448], [-7.765, 0.602, 0.448], [-1.553, 0.014, 2.242], [-1.553, 3.089, 2.242], [-7.765, 0.014, 2.242], [-7.765, 3.089, 2.242], [-4.659, 0.014, 2.242], [-4.659, 3.089, 2.242], [-3.106, 2.501, 3.138], [-3.106, 0.602, 3.138], [0.0, 2.501, 3.138], [0.0, 0.602, 3.138], [-6.212, 2.501, 3.138], [-6.212, 0.602, 3.138], [0.0, 0.014, 4.931], [0.0, 3.089, 4.931], [-6.212, 0.014, 4.931], [-6.212, 3.089, 4.931], [-3.106, 0.014, 4.931], [-3.106, 3.089, 4.931], [-1.555, 2.499, 5.811], [-1.554, 0.604, 5.822], [-7.761, 2.502, 5.826], [-7.76, 0.602, 5.84], [-4.659, 2.499, 5.825], [-4.663, 0.6, 5.841], [-1.555, 4.988, 7.606], [-1.562, 3.092, 7.6], [-4.668, 4.983, 7.636], [-7.752, 4.996, 7.636], [-4.657, 3.083, 7.628], [-7.751, 3.093, 7.633], [-0.002, 0.62, 8.498], [-0.016, 2.51, 8.474], [-3.108, 0.589, 8.514], [-3.097, 2.483, 8.5], [-6.196, 2.495, 8.517], [-6.208, 0.598, 8.59], [-0.038, 3.156, 10.255], [-0.002, 5.03, 10.298], [-3.102, 4.952, 10.3], [-3.084, 3.064, 10.306], [-6.169, 3.105, 10.348], [-6.206, 5.009, 10.433], [-7.799, 2.557, 11.04], [-1.563, 0.661, 11.105], [-7.817, 0.698, 11.192], [-4.598, 2.425, 11.236], [-1.529, 2.548, 11.251], [-4.595, 0.53, 11.271], [-1.472, 0.276, 13.081], [-4.054, 4.334, 13.09], [-8.448, 1.525, 13.178], [-6.254, 2.972, 13.257], [-1.588, 2.88, 13.872], [-3.892, 1.796, 13.921], [-8.577, 4.069, 13.93], [-6.236, 0.447, 13.959], [-2.748, 4.796, 15.367], [-0.432, 1.046, 15.402], [-5.062, 3.55, 15.448], [-7.411, 2.281, 15.459], [-7.411, 4.777, 16.214], [-5.064, 1.054, 16.221], [-0.42, 3.536, 16.217], [-2.75, 2.296, 16.218], [-6.236, 2.919, 17.787], [-3.908, 4.169, 17.784], [-8.568, 1.667, 17.784], [-1.583, 0.431, 17.77], [-8.572, 4.158, 18.569], [-6.24, 0.431, 18.575], [-1.577, 2.92, 18.583], [-3.905, 1.678, 18.579], [-7.403, 2.295, 20.118], [-5.077, 3.538, 20.127], [-0.41, 1.054, 20.122], [-2.74, 4.787, 20.127], [-0.412, 3.546, 20.917], [-7.405, 4.78, 20.93], [-2.739, 2.3, 20.913], [-5.074, 1.047, 20.911]]}, "structure_relaxed_in_r2scan": {"lattice_angstrom": [[0.0, 4.974, 0.0], [-9.318, 0.0, 0.0], [-4.263, 1.863, 38.735]], "species": ["Ru", "Ru", "Ru", "Ru", "Ru", "Ru", "Ru", "Ru", "Ru", "Ru", "Ru", "Ru", "Ru", "Ru", "Ru", "Ru", "N", "Al", "Al", "N", "N", "Al", "Al", "N", "N", "Al", "Al", "N", "N", "Al", "Al", "N", "Al", "N", "N", "N", "Al", "Al", "N", "Al", "Al", "N", "Al", "N", "Al", "N", "Al", "N", "Al", "N", "Al", "N", "Al", "N", "Al", "N", "Al", "N", "Al", "N", "Al", "N", "Al", "N", "Al", "N", "Al", "N", "Al", "N", "Al", "N", "Al", "N", "Al", "N", "Al", "N", "Al", "N", "Al", "N", "Al", "N", "Al", "N", "Al", "N", "Al", "N", "Al", "N", "Al", "N", "Al", "N", "Al", "N", "Al", "N", "Al", "N", "Al", "Al", "N", "N", "N", "Al", "N", "Al", "Al", "N", "N", "Al", "Al", "N", "N", "Al", "Al", "N", "N", "Al", "Al", "N", "Ru", "Ru", "Ru", "Ru", "Ru", "Ru", "Ru", "Ru", "Ru", "Ru", "Ru", "Ru", "Ru", "Ru", "Ru", "Ru", "Ru", "Ru", "Ru", "Ru", "Ru", "Ru", "Ru", "Ru", "Ru", "Ru", "Ru", "Ru", "Ru", "Ru", "Ru", "Ru"], "cartesian_positions_angstrom": [[-4.314, 4.782, -16.239], [-1.979, 1.053, -16.228], [-6.639, 3.552, -16.232], [-8.973, 2.299, -16.23], [-8.982, 4.79, -15.476], [-6.638, 1.077, -15.465], [-1.997, 3.546, -15.406], [-4.327, 2.32, -15.396], [-7.807, 2.94, -13.97], [-0.839, 1.593, -13.947], [-5.442, 4.285, -13.963], [-3.18, 0.422, -13.907], [-7.815, 0.477, -13.273], [-0.66, 4.009, -13.191], [-5.663, 1.874, -13.107], [-3.054, 2.792, -13.112], [-6.158, 3.024, -11.246], [-3.082, 0.048, -11.248], [-6.156, 4.919, -11.245], [-0.041, 3.182, -11.174], [-3.112, 3.131, -11.118], [-0.031, 0.065, -11.047], [-7.758, 2.518, -10.421], [-7.727, 0.618, -10.335], [-4.636, 0.578, -10.305], [-4.658, 2.465, -10.305], [-1.548, 2.537, -10.3], [-1.587, 0.662, -10.251], [-7.759, 3.083, -8.573], [-7.751, 4.978, -8.521], [-4.649, 4.968, -8.512], [-4.658, 3.074, -8.514], [-1.568, 4.994, -8.48], [-1.555, 3.103, -8.497], [-9.305, 0.604, -7.63], [-6.209, 0.594, -7.629], [-9.306, 2.507, -7.637], [-6.218, 2.494, -7.638], [-3.115, 0.603, -7.6], [-3.108, 2.498, -7.611], [-6.212, 0.011, -5.829], [-6.215, 3.085, -5.839], [-3.108, 0.011, -5.815], [-3.107, 3.089, -5.822], [0.003, 0.015, -5.828], [0.004, 3.089, -5.837], [-7.765, 2.501, -4.931], [-7.765, 0.602, -4.931], [-4.659, 2.501, -4.931], [-4.659, 0.602, -4.931], [-1.553, 2.501, -4.931], [-1.553, 0.602, -4.931], [-4.659, 0.014, -3.138], [-4.659, 3.089, -3.138], [-1.553, 0.014, -3.138], [-1.553, 3.089, -3.138], [-7.765, 0.014, -3.138], [-7.765, 3.089, -3.138], [-6.212, 2.501, -2.242], [-6.212, 0.602, -2.242], [-3.106, 2.501, -2.242], [-3.106, 0.602, -2.242], [0.0, 2.501, -2.242], [0.0, 0.602, -2.242], [-3.106, 0.014, -0.448], [-3.106, 3.089, -0.448], [0.0, 0.014, -0.448], [0.0, 3.089, -0.448], [-6.212, 0.014, -0.448], [-6.212, 3.089, -0.448], [-4.659, 2.501, 0.448], [-4.659, 0.602, 0.448], [-1.553, 2.501, 0.448], [-1.553, 0.602, 0.448], [-7.765, 2.501, 0.448], [-7.765, 0.602, 0.448], [-1.553, 0.014, 2.242], [-1.553, 3.089, 2.242], [-7.765, 0.014, 2.242], [-7.765, 3.089, 2.242], [-4.659, 0.014, 2.242], [-4.659, 3.089, 2.242], [-3.106, 2.501, 3.138], [-3.106, 0.602, 3.138], [0.0, 2.501, 3.138], [0.0, 0.602, 3.138], [-6.212, 2.501, 3.138], [-6.212, 0.602, 3.138], [0.0, 0.014, 4.931], [0.0, 3.089, 4.931], [-6.212, 0.014, 4.931], [-6.212, 3.089, 4.931], [-3.106, 0.014, 4.931], [-3.106, 3.089, 4.931], [-1.555, 2.499, 5.815], [-1.554, 0.603, 5.82], [-7.761, 2.502, 5.828], [-7.761, 0.603, 5.836], [-4.658, 2.499, 5.829], [-4.662, 0.599, 5.838], [-1.553, 4.987, 7.61], [-1.56, 3.092, 7.599], [-4.664, 4.982, 7.637], [-7.752, 4.996, 7.636], [-4.655, 3.083, 7.628], [-7.75, 3.093, 7.63], [-0.001, 0.618, 8.496], [-0.014, 2.51, 8.478], [-3.103, 0.59, 8.511], [-3.094, 2.484, 8.51], [-6.196, 2.493, 8.52], [-6.206, 0.598, 8.571], [-0.032, 3.152, 10.248], [0.006, 5.027, 10.3], [-3.103, 4.956, 10.303], [-3.08, 3.069, 10.302], [-6.172, 3.109, 10.335], [-6.203, 5.009, 10.42], [-7.795, 2.556, 11.044], [-1.558, 0.648, 11.117], [-7.804, 0.7, 11.174], [-4.598, 2.436, 11.241], [-1.527, 2.538, 11.247], [-4.603, 0.544, 11.24], [-1.493, 0.295, 13.108], [-4.118, 4.37, 13.101], [-8.431, 1.531, 13.187], [-6.258, 2.966, 13.264], [-1.62, 2.907, 13.904], [-3.884, 1.805, 13.959], [-8.599, 4.087, 13.944], [-6.251, 0.454, 13.965], [-2.773, 4.811, 15.392], [-0.442, 1.06, 15.403], [-5.084, 3.564, 15.462], [-7.427, 2.302, 15.466], [-7.413, 4.783, 16.228], [-5.079, 1.064, 16.225], [-0.415, 3.537, 16.224], [-2.749, 2.294, 16.236], [-6.242, 2.922, 17.816], [-3.913, 4.166, 17.817], [-8.579, 1.672, 17.81], [-1.59, 0.433, 17.794], [-8.588, 4.169, 18.6], [-6.247, 0.436, 18.607], [-1.59, 2.925, 18.609], [-3.915, 1.678, 18.608], [-7.415, 2.299, 20.122], [-5.094, 3.55, 20.128], [-0.412, 1.051, 20.124], [-2.754, 4.794, 20.124], [-0.418, 3.544, 20.916], [-7.41, 4.783, 20.933], [-2.748, 2.304, 20.916], [-5.084, 1.052, 20.915]]}}], "run_times": ["structure search with the learned potential PET-MAD (156 atoms): 927 s on 16 vCPUs (AMD EPYC).", "r²SCAN relaxation in our DFT code (156 atoms): 202 s on 16 vCPUs (AMD EPYC).", "r²SCAN single point in our DFT code (156 atoms): 602 s on 16 vCPUs (AMD EPYC)."]}